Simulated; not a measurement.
{"formula": "SrO2", "space_group": "C2/c", "property": "Seebeck coefficient against doping and temperature", "of": {"carriers": "electrons"}, "method": {"name": "Boltzmann equation at a constant relaxation time, on r²SCAN's bands with spin–orbit coupling", "program": "The DFT code and BoltzTraP2 26.3.1", "known_error": "In our only tests with gaps over 1 eV in r²SCAN, on three oxides and TiCoSb, whose gaps reach 2.2 eV, it fell short of all 14 measured coefficients, typically by a third."}, "notes": ["BoltzTraP2 interpolated the bands from 547 k-points that symmetry leaves distinct, and misses further points near the edges by about 1 meV.", "Each mass is that of one parabolic band with as many electrons and the same conductivity or Seebeck coefficient.", "The values without an axis are for grains of all orientations side by side. In so low a symmetry the axes are the conductivity's principal ones, which are found anew at each doping and temperature.", "While one sign of carrier conducts, the coefficient depends on how the relaxation time changes with energy, and not on its length. The second set of values has scattering in proportion to the density of states, which in doped crystals missed measurements by more, nearly always falling short, and sometimes had the wrong sign.", "The highest power factor is sought among the dopings of 10¹⁷ to 10²¹ per cm³ that give the coefficient the carriers' own sign, and leave the Fermi level within 0.5 eV of the gap.", "Doping only moves the Fermi level in the static crystal's bands, which is crude at 10²¹ per cm³. Phonon drag and polarons are left out, and whether the crystal can be so doped or so heated isn't calculated.", "The remaining notes are on the crystal's structure and ground state.", "The gap in r²SCAN is typically 20 to 30% too narrow, by our tests."], "structure": {"cell": {"a": 7.241, "b": 3.811, "c": 7.443, "beta": 118.89}, "sites": [["Sr", "4e", 0, 0.1621, 0.25], ["O", "8f", 0.2347, 0.1639, 0.082]], "relaxed_in": "r²SCAN", "starting_structure": "a calculated one from the Open Quantum Materials Database"}, "values": {"net_doping_per_cm3": [1e+18, 1e+19, 1e+20, 1e+21], "seebeck_coefficient_microvolt_per_K": {"300 K": [-581, -383, -190, -53], "600 K": [-662, -464, -269, -102], "900 K": [-714, -516, -319, -140]}, "seebeck_coefficient_with_scattering_by_density_of_states_microvolt_per_K": {"300 K": [-549, -352, -162, -29], "600 K": [-623, -425, -230, -63], "900 K": [-667, -469, -272, -92]}, "seebeck_coefficient_by_axis_microvolt_per_K": {"best conducting": {"300 K": [-579, -381, -189, -53], "600 K": [-661, -463, -268, -102], "900 K": [-713, -514, -318, -139]}, "second": {"300 K": [-574, -376, -183, -59], "600 K": [-682, -484, -287, -108], "900 K": [-728, -530, -333, -146]}, "third": {"300 K": [-605, -407, -212, -46], "600 K": [-652, -454, -258, -94], "900 K": [-704, -506, -310, -136]}}, "conductivity_over_relaxation_time_1e18_per_ohm_m_s": {"300 K": [0.027, 0.27, 2.6, 24], "600 K": [0.026, 0.26, 2.5, 24], "900 K": [0.024, 0.24, 2.4, 23]}, "conductivity_over_relaxation_time_by_axis_1e18_per_ohm_m_s": {"best conducting": {"300 K": [0.064, 0.64, 6.3, 57], "600 K": [0.061, 0.61, 6.0, 56], "900 K": [0.058, 0.58, 5.7, 54]}, "second": {"300 K": [0.0086, 0.086, 0.84, 9.1], "600 K": [0.0081, 0.081, 0.83, 8.9], "900 K": [0.0084, 0.084, 0.85, 8.6]}, "third": {"300 K": [0.007, 0.071, 0.75, 6.6], "600 K": [0.0077, 0.077, 0.75, 6.3], "900 K": [0.007, 0.07, 0.69, 6.1]}}, "fermi_level_above_the_conduction_band_bottom_eV": {"300 K": [-0.12, -0.06, 0.02, 0.18], "600 K": [-0.28, -0.16, -0.03, 0.17], "900 K": [-0.46, -0.28, -0.1, 0.14]}, "conductivity_mass_in_electron_masses": {"300 K": [1.1, 1.1, 1.1, 1.2], "600 K": [1.1, 1.1, 1.1, 1.2], "900 K": [1.2, 1.2, 1.2, 1.2]}, "seebeck_mass_in_electron_masses": {"300 K": [2.0, 2.0, 1.9, 1.8], "600 K": [1.9, 1.9, 1.8, 1.8], "900 K": [1.8, 1.8, 1.8, 1.8]}, "highest_power_factor_over_relaxation_time_1e10_W_per_m_K2_s": {"300 K": 10, "600 K": 26, "900 K": 44}, "doping_at_that_power_factor_per_cm3": {"300 K": 2e+20, "600 K": 5e+20, "900 K": 9e+20}, "seebeck_coefficient_at_that_power_factor_microvolt_per_K": {"300 K": -152, "600 K": -139, "900 K": -145}, "gap_of_these_bands_eV": 3.59}, "ground_state": {"method": "r²SCAN", "program": "dft", "energy_above_hull_meV_per_atom": 6, "magnetic_order": "none"}, "notes_on_the_results": {"notes": ["The bands have a gap of 3.59 eV, against a gap of 3.59 eV without spin–orbit coupling.", "Within 0.3 eV of their bottom, the conduction bands have minima at Γ (one valley).", "The remaining notes are on the crystal's structure and ground state.", "The crystal lies 6 meV per atom above another structure of this formula, one from OQMD in space group C2/c too but with its atoms arranged differently."]}, "run_times": {"this_property": ["r²SCAN+SOC single point with band energies, 3 runs (6 atoms, 108 k-points): from 6 s (bands at 128 k-points) to 11 s (bands at 277 k-points) on 16 vCPUs (AMD EPYC), summing to 25 s.", "BoltzTraP2, band interpolation and Boltzmann transport (6 atoms, 6 bands, 547 irreducible k-points): 10 s on 4 vCPUs (AMD EPYC).", "BoltzTraP2, band interpolation and search for valleys (6 atoms, 6 bands, 547 irreducible k-points): 7 s on 4 vCPUs (AMD EPYC).", "Together these used 7.8 vCPU-minutes."]}}